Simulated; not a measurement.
{"formula": "In2S3", "space_group": "Imm2", "property": "band gap", "method": {"name": "HSE06, without phonons or spin–orbit coupling, but for the values that name the coupling", "program": "dft", "known_error": "In our tests on 150 semiconductors to which it gave 1 to 4 eV, HSE06 missed the measured gap by 0.3 eV on average, and was up to about 1 eV too narrow in ionic ones."}, "notes": ["Coordinates of k are in the reciprocal axes of the conventional cell."], "values": {"band_gap_eV": 1.83, "gap_type": "indirect", "valence_top_at": "zone-boundary point k = (0, 1, 0)", "conduction_bottom_at": "Γ", "least_direct_gap_eV": 1.89, "least_direct_gap_at": "Γ", "band_gap_with_spin_orbit_eV": 1.83}, "measured": ["Measured on In2S3 (β, I41/amd): band gap 2.1 eV (indirect).", "Measured on In2S3 (I41/amd): band gap 2.12 eV (powder, optical characterisation).", "Measured on In2S3 (β, I41/amd): band gap 2.0 eV (direct).", "Measured on In2S3 (β, tetragonal, spinel type, I41/amd): smallest direct gap 2.03 eV.", "Measured on In2S3 (β, I41/amd): smallest direct gap 2.0 eV (300 K, optical)."], "structure": {"cell": {"a": 3.944, "b": 11.964, "c": 5.482}, "sites": [["In", "4d", 0, 0.1565, 0], ["S", "2a", 0, 0, 0.2718], ["S", "4d", 0, 0.3409, 0.2165]], "relaxed_in": "r²SCAN+rVV10", "starting_structure": "a calculated one from the Alexandria database"}, "ground_state": {"method": "r²SCAN+rVV10", "program": "dft", "energy_above_hull_meV_per_atom": 69, "band_gap_eV": 1.19, "magnetic_order": "none"}, "notes_on_the_results": {"notes": ["Spin–orbit coupling doesn't change the gap in r²SCAN on this structure, and so is taken not to change HSE06's.", "The remaining notes are on the crystal's structure and ground state.", "The crystal lies 69 meV per atom above another structure of this formula, a measured one (COD 4000813) in space group I4_1/amd."]}, "run_times": {"this_property": ["HSE06 single point with band energies (5 atoms, 135 k-points, bands at 2 k-points): 21 s on 16 vCPUs (AMD EPYC).", "r²SCAN single point, 2 runs (5 atoms): 6 s (72 k-points) and 9 s (320 k-points) on 4 vCPUs (AMD EPYC).", "r²SCAN single point with band energies, 2 runs (5 atoms, 72 k-points): 5 s (bands at 8 k-points) and 10 s (bands at 96 k-points) on 4 vCPUs (AMD EPYC).", "r²SCAN+SOC single point with band energies (5 atoms, 72 k-points, with a search for the band edges over many further k-points): 16 s on 16 vCPUs (AMD EPYC).", "Together these used 12 vCPU-minutes.", "Of these, the runs added for a study of the band edges with spin–orbit coupling (methods run: r²SCAN, r²SCAN+SOC) used 6.3 vCPU-minutes.", "A calculation may also rest on runs that weren't added for it."]}}